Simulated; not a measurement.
{"formula": "Y5Ag", "space_group": "C2/m", "property": "magnetic moments under pressure", "method": {"name": "r²SCAN, from cells of slightly less and more volume with the shape and atoms relaxed, at 0 K", "program": "dft", "known_error": "In our tests of r²SCAN on three strongly magnetic metals, the net moment's fall with pressure was within 12% of the measured one in two of them, but three times too small in YFe₂, and in 29 crystals whose d ln m/d ln V was 1 or more, another meta-GGA found no magnetic order in half, and typically differed by a factor of two in the rest."}, "notes": ["The remaining notes are on the crystal's structure and ground state.", "r²SCAN can give a metal moments that are too large, or that the real one lacks, and can choose the wrong order."], "caution": "The crystal's structure or ground state is in some doubt; see the notes after the results.", "structure": {"cell": {"a": 12.352, "b": 3.698, "c": 8.66, "beta": 112.72}, "sites": [["Y", "2a", 0, 0, 0], ["Y", "4i", 0.3283, 0, 0.1999], ["Y", "4i", 0.3609, 0, 0.6365], ["Ag", "2c", 0, 0, 0.5]], "relaxed_in": "r²SCAN", "starting_structure": "a calculated one from the Alexandria database"}, "values": {"log_moment_slope_with_log_volume": 2.07, "hydrostatic_bulk_modulus_GPa": 43.1}, "ground_state": {"method": "r²SCAN", "program": "dft", "energy_above_hull_meV_per_atom": 61, "magnetic_order": "ferromagnetic"}, "notes_on_the_results": {"notes": ["With 2% less and more volume (steps of 0.02 in ln V), and the shape and atoms relaxed, in the same magnetic order, the pressure changes by +0.88 and −0.85 GPa, which is a bulk modulus of 43.1 GPa. Each 1% of volume changes a by 0.31%, b by 0.25% and c by 0.45%, and the angles too.", "The integral of the spin density's size, which is 0.45 μB per atom, changes by −4.87% when squeezed and by +3.41% when stretched, so d ln m/d ln V is 2.07. The net moment changes by −0.061 and +0.034 μB per formula unit.", "The remaining notes are on the crystal's structure and ground state.", "Another structure of this formula, one from Alexandria in space group P4/mmm, lies 12 meV per atom below the crystal."]}, "run_times": {"this_property": ["r²SCAN relaxation in a fixed cell, 9 runs (6 atoms, 525 k-points, spin-polarised): from 39 s (2 steps) to 1.8 min (3 steps) on 16 vCPUs (Intel Xeon), summing to 9.6 min."]}}